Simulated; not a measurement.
{"formula": "CeRu2B2", "space_group": "Fddd", "property": "orbital make-up of the electronic states", "method": {"name": "r²SCAN, with Löwdin's projections of the states", "program": "our DFT code", "known_error": "In our tests on 61 crystals, our DFT code and VASP agreed within 0.05 eV on a centre and 1 point on a share nine times in ten, but another choice of orbitals often changes a share by 10 to 60% of itself, and typically moves a centre by 0.1 eV, or by 0.3 for an early metal's d and 0.7 for a metal's p."}, "notes": ["Our DFT code projects the states on free atoms' orbitals, made orthogonal by Löwdin's method, and our own script averages over energy, so counts and shares are approximate.", "A shell's centre is the mean energy of the middle 80% of its filled states, over all its element's atoms, and its marks are the means around their 10% and 90% points. Its count includes its share of the bonds, so a formally empty shell has one too.", "Energies are from the Fermi level, and states are counted down to −12 eV, or −17 for Ce 5d and B 2p. A shell may have gaps between its marks, so its centre is a mean and needn't be a level. Weight in a distant band can pull a mark far out, and the centre too.", "Densities of states are of both spins, and are converged to about 5%, except beside narrow peaks and in dips. Those at the Fermi level are averaged over about 0.1 eV, so beside a steep edge they take in its tail.", "The rest of the states lies in shells that aren't named, such as most elements' outer s, or in no orbital, as between the atoms. Most metals' empty p shells aren't projected on, so their neighbours' counts and shares take in part of that weight.", "The d shell of Ce is wide enough to take in part of the neighbours' states, so its weight in the filled states and at the Fermi level can be too high.", "These states are calculated without spin–orbit coupling, which would split Ce 4f.", "The remaining notes are on the crystal's structure and ground state.", "r²SCAN leaves the 4f electron of trivalent Ce at the Fermi level, which can make an insulator a metal. A partly filled 4f shell has several states in r²SCAN, and a calculation can end in one that is up to 0.1 eV per atom above the lowest.", "r²SCAN can give a metal moments that are too large, or that the real one lacks, and can choose the wrong order."], "values": {"filled_shells": {"Ce 5d": {"electrons_per_atom": 2.0, "centre_eV": -2.77, "lower_mark_eV": -7.0, "upper_mark_eV": -0.6}, "Ce 4f": {"electrons_per_atom": 1.1, "centre_eV": -0.61, "lower_mark_eV": -2.5, "upper_mark_eV": 0.0}, "Ru 4d": {"electrons_per_atom": 7.2, "centre_eV": -2.84, "lower_mark_eV": -5.8, "upper_mark_eV": -0.9}, "B 2p": {"electrons_per_atom": 2.3, "centre_eV": -3.33, "lower_mark_eV": -5.0, "upper_mark_eV": -1.2}}, "states_at_the_fermi_level_per_eV_per_atom": 0.83, "mean_states_per_eV_per_atom_in_ranges_from_the_fermi_level": {"−1.5 to 0 eV": 0.75, "−0.3 to 0 eV": 0.61, "0 to 0.3 eV": 0.67, "0 to 1.5 eV": 1.87}, "shares_at_the_fermi_level_percent": {"Ce 4f": 62, "Ru 4d": 19, "Ce 5d": 9, "B 2p": 7, "the rest": 3}, "states_at_the_fermi_level_per_eV_per_atom_of_its_element": {"Ce 5d": 0.39, "Ce 4f": 2.55, "Ru 4d": 0.4, "B 2p": 0.14}}, "structure": {"origin_choice": 2, "cell": {"a": 6.52, "b": 8.995, "c": 10.015}, "sites": [["Ce", "8a", 0.125, 0.125, 0.125], ["Ru", "16g", 0.125, 0.125, 0.4876], ["B", "16f", 0.125, 0.4432, 0.125]], "relaxed_in": "r²SCAN", "starting_structure": "a measured one from the Crystallography Open Database"}, "ground_state": {"method": "r²SCAN", "program": "our DFT code", "energy_above_hull_meV_per_atom": 0, "magnetic_order": "antiferromagnetic"}, "notes_on_the_results": {"notes": ["Within 1.5 eV of the Fermi level the density of states, per eV and atom and averaged over about 0.1 eV, is highest (3.99) at +1.15 eV. It stays above half of that from +0.88 to +1.38 eV. Within 1.5 eV of the Fermi level it is lowest (0.41) at −0.35 eV.", "The remaining notes are on the crystal's structure and ground state.", "The crystal's relaxation began in space group F222 with 10 atoms in the primitive cell, and ended within 0.03 Å of the higher symmetry of space group Fddd."]}, "run_times": {"this_property": ["Our DFT code, r²SCAN relaxation, with its SCF unconverged (40 atoms, 180 k-points, spin-polarised): 75 min on 16 vCPUs (AMD EPYC).", "Our DFT code, r²SCAN relaxation, with its SCF unconverged (40 atoms, 180 k-points, spin-polarised): 7.3 min on one H100 GPU.", "Our DFT code, r²SCAN relaxation, out of memory (40 atoms, 180 k-points, spin-polarised): 15 s on 32 vCPUs (AMD EPYC).", "Our DFT code, r²SCAN single point with density of states, with its SCF unconverged (20 atoms, 196 k-points, 1,152-point k-mesh for the density of states, spin-polarised): 10 min on 16 vCPUs (AMD EPYC).", "Our DFT code, r²SCAN single point with density of states (20 atoms, 196 k-points, 1,152-point k-mesh for the density of states, spin-polarised): 10 min on 32 vCPUs (AMD EPYC).", "Together these used 28 vCPU-hours and 7.3 min of an H100."]}}